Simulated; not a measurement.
{"formula": "La2Pt4GaAs3", "space_group": "P-4m2", "property": "Bader charges", "method": {"name": "r²SCAN, with Bader's analysis of the density", "program": "our DFT code", "known_error": "In our tests on over 100 crystals, our DFT code's and VASP's mean charges of an element differed by 0.01 e in the median, and by about 0.3 e at most, in perchlorates, where our DFT code's match a calculation with all the electrons."}, "notes": ["Sites are numbered by element in the order of the structure's list, and are given only where an element's atoms differ by 0.05 e or more.", "A Bader charge is not an oxidation state: in a salt it's usually smaller, and in an alloy it also counts how the atoms share the space.", "Our own script averages the atoms' charges, and gives any maximum of the density on a bond between two like atoms of a non-metal or metalloid to those atoms.", "Electrons between the atoms, as in an electride, count as an atom's unless the density has a maximum there.", "The values leave out spin–orbit coupling."], "structure": {"cell": {"a": 4.398, "c": 10.131}, "sites": [["La", "2g", 0, 0.5, 0.2457], ["Pt", "1a", 0, 0, 0], ["Pt", "1b", 0.5, 0.5, 0], ["Pt", "2g", 0, 0.5, 0.6231], ["Ga", "1c", 0.5, 0.5, 0.5], ["As", "1d", 0, 0, 0.5], ["As", "2g", 0, 0.5, 0.8674]], "relaxed_in": "r²SCAN", "starting_structure": "a calculated one from the Alexandria database"}, "values": {"mean_charges_e": {"La": 1.66, "Pt": -0.88, "Ga": 0.49, "As": -0.1}, "charges_of_unlike_sites_e": {"Pt1": -0.67, "Pt2": -0.65, "Pt3": -1.1, "As1": -0.06, "As2": -0.12}, "mean_basin_volumes_Å3": {"La": 21.1, "Pt": 21.9, "Ga": 14.0, "As": 17.5}}, "ground_state": {"method": "r²SCAN", "program": "our DFT code", "energy_above_hull_meV_per_atom": 88, "magnetic_order": "none"}, "run_times": {"this_property": ["Our DFT code, r²SCAN single point with Bader charges (10 atoms, 432 k-points): 38 s on 4 vCPUs (AMD EPYC)."]}}